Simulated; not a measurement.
{"formula": "Fe2RhPt5", "space_group": "Pbam", "property": "electric field gradients and quadrupole couplings", "method": {"name": "r²SCAN", "program": "dft", "known_error": "These runs use the DFT code's usual PAW data, as the ground state did."}, "notes": ["The gradients are for atoms at rest. Vzz is the tensor's principal value of largest size. A site's number counts its element's sites in the structure's order.", "Spin–orbit coupling is left out, which can move the gradients at and beside Pt. In our tests it moved some heavy elements' by next to nothing, and Bi's in Bi₂Se₃ by over half.", "The gradients are those of the magnetic state, whose order, uneven filling of the orbitals or slight distortion can give a site a gradient or an asymmetry that the structure's symmetry forbids. Where it makes a site's atoms differ, the largest is given.", "The remaining notes are on the crystal's structure and ground state.", "r²SCAN puts the magnetic metals Cr, Fe and Co too low in energy beside many of their compounds, so one that has been made can seem unstable, most of all where that element is among its competing phases.", "The magnetic orders were compared without spin–orbit coupling, which is strong on Rh, and can change which is lowest.", "r²SCAN can give a metal moments that are too large, or that the real one lacks, and can choose the wrong order."], "caution": "Some of these results are doubtful; see the notes after them.", "structure": {"cell": {"a": 5.483, "b": 10.976, "c": 3.857}, "sites": [["Fe", "4g", 0.2439, 0.1229, 0], ["Rh", "2b", 0, 0, 0.5], ["Pt", "2d", 0, 0.5, 0.5], ["Pt", "4g", 0.2499, 0.8766, 0], ["Pt", "4h", 0.0028, 0.7511, 0.5]], "relaxed_in": "r²SCAN", "starting_structure": "a calculated one from the Alexandria database"}, "values": {"sites": {"Fe": {"Vzz_1e21_V_per_m2": 0.7, "asymmetry": 0.47}, "Rh": {"Vzz_1e21_V_per_m2": -2.03, "asymmetry": 0.06}, "Pt1": {"Vzz_1e21_V_per_m2": -5.38, "asymmetry": 0.02, "Vzz_axis": "at 45° to its shortest bond (to Pt)"}, "Pt2": {"Vzz_1e21_V_per_m2": -5.72, "asymmetry": 0.09, "Vzz_axis": "along c"}, "Pt3": {"Vzz_1e21_V_per_m2": -5.69, "asymmetry": 0.1, "Vzz_axis": "at 45° to its shortest bond (to Pt)"}}}, "ground_state": {"method": "r²SCAN", "program": "dft", "energy_above_hull_meV_per_atom": 1, "magnetic_order": "ferromagnetic"}, "notes_on_the_results": {"notes": ["By Löwdin's projections in the DFT code, Pt1's d orbitals hold 8.99 electrons, and dxy + dx²−y² − (dxz + dyz)/2 − dz² is +0.06, with z along the axis of Vzz; Pt2's d orbitals hold 8.98 electrons, and dxy + dx²−y² − (dxz + dyz)/2 − dz² is +0.06, with z along the axis of Vzz; Pt3's d orbitals hold 8.99 electrons, and dxy + dx²−y² − (dxz + dyz)/2 − dz² is +0.06, with z along the axis of Vzz. These counts move charge from anions to cations, so they compare only between sites with like neighbours, and to about 0.03 electron. A positive imbalance makes Vzz more positive, but uneven p orbitals, which aren't counted, often outweigh it.", "The gradient at Pt1, Pt2 and Pt3 is what is left of large parts that cancel.", "At Fe and Rh, a coarser mesh of k-points may change the gradient by up to a quarter, or by 0.04 × 10²¹ V/m² where it is small.", "We haven't compared a gradient at Pt1, Pt2 and Pt3 with measurement, so the known error doesn't cover it."]}, "run_times": {"this_property": ["r²SCAN single point with electric field gradients (16 atoms, 768 k-points, spin-polarised): 3.6 min on 16 vCPUs (Intel Xeon).", "r²SCAN single point with electric field gradients on a coarser k-mesh as a check (16 atoms, 420 k-points, spin-polarised): 64 s on 16 vCPUs (Intel Xeon).", "r²SCAN single point (16 atoms, 420 k-points, spin-polarised): 2.6 min on 16 vCPUs (Intel Xeon).", "Together these used 1.9 vCPU-hours."]}}